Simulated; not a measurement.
{"reaction": "InMe2Cl + H2O → InMe2(OH) + HCl", "what": "Exchange of Cl in chlorodimethylindium with H2O, in the gas", "ligands": {"Me": "methyl", "OH": "hydroxo"}, "about": "Each species is calculated as one uncharged molecule in vacuum, in its lowest form found, whatever its form in a real solid, liquid or vapour. Molecules are chosen to fill series, and some have never been made.", "series": ["Exchange of Cl in MMe2Cl with H2O, in the gas", "Exchange of X in InMe2X with H2O, in the gas", "Exchange of Cl in InMe2Cl with a co-reactant, in the gas"], "method": {"program": "The DFT code, in Gaussian basis sets, with all electrons and scalar relativity (X2C).", "structures": "Shapes, conformers and spins were searched with the learned potential OrbMol-v2. The lowest few of each spin were then relaxed in PBE0-D3(BJ), which also gave the harmonic vibrations. That used x2c-TZVPPall on C and H, and the energies' basis on other atoms.", "energies": "Single points on those structures, each with a search for lower electronic states, in x2c-TZVPPall (quadruple zeta from K on) with added diffuse functions, and with no counterpoise correction. Open shells are unrestricted, and so is a singlet where that lowers it. Each species has the spin that is lowest in ωB97M-V, which is the main method. ωB97M(2) is a double hybrid.", "CCSD(T)": "On restricted Hartree–Fock orbitals, in x2c-TZVPPall, plus MP2's change on going to x2c-QZVPPall with added diffuse functions. Hf to Hg instead have cc-pwCVTZ-PP and cc-pwCVQZ-PP, with core potentials. The valence is correlated, with any shells just under it, and the rest is frozen. It isn't extrapolated to a complete basis.", "thermal_terms": "An ideal gas at 1 bar, of rigid rotors with PBE0-D3(BJ)'s unscaled harmonic vibrations. The entropy of modes under about 100 cm⁻¹ is damped by Grimme's formula. Only one conformer counts, so entropies and free energies of floppy molecules are rough. All the methods share these terms, and the spin–orbit shift.", "charges_and_bond_orders": "Intrinsic charges and spin populations come from the DFT code's own form of intrinsic atomic orbitals, and bond orders are Wiberg–Mayer indices in similar orbitals.", "spin_orbit_coupling": "Its shift is that of self-consistent two-component PBE0, in a triple-zeta basis with spin–orbit core potentials on heavy atoms. A light degenerate radical has its first-order lowering instead, and a free F, Cl or Br atom has its hydride's shift plus that lowering (an atom's from the DFT code's built-in PBE atom)."}, "check_against_measurements": "This reaction counts as unchecked, as the check had too few cases like it. On 30 measured exchange enthalpies (nearly all the mean, per ligand, of replacing all of a centre's halides, methyls or hydrides with HF or water), ωB97M-V is off by a mean of 5 kJ/mol (11%), and passes the marks that were set beforehand.", "check_of_the_search": "Of 139 random reactions that were searched again, with 2.5 times the effort and other random starts, 0 of 263 species and 2 of 32 saddles came out over 4 kJ/mol lower. The largest fall in a barrier was 41 kJ/mol (13%). The reaction enthalpies moved by a mean of 0.1 kJ/mol (0.04%). That leaves out 1 whose repeat hadn't ended.", "products_less_reactants": {"enthalpy_at_298_K_kJ_per_mol": {"ωB97M-V": 93.9, "PBE0-D3(BJ)": 98.2, "r²SCAN-D4": 93.0, "ωB97M(2)": 90.7, "CCSD(T)": 91.3}, "agreement": "The 5 values agree on its sign. They span 8 kJ/mol, or 8% of ωB97M-V's.", "its_parts_kJ_per_mol": {"ωB97M-V electronic energy": 102.0, "spin–orbit shift": 0.1, "PBE0-D3(BJ) zero-point energy": -7.6, "heating to 298 K": -0.6}, "PBE0-D3(BJ)_entropy_at_298_K_J_per_mol_K": 1, "ωB97M-V_Gibbs_energy_at_1_bar_kJ_per_mol": {"298 K": 94, "500 K": 93, "700 K": 92}, "D3(BJ)_dispersion's_part_of_PBE0's_value_kJ_per_mol": 1.5}, "barrier": {"path": "One step, in the reactant's spin, in which one molecule of the co-reactant binds to the centre, and passes a hydrogen to the leaving ligand's donor atom. No other mechanism was searched, and one may be faster. Any complex of the two reactants isn't calculated here. Where a Lewis acid meets a base such as NH3 or H2O, the barrier from their complex can be higher by 100 kJ/mol or more.", "no_result": "In 48 tries the learned potential OrbMol-v2 found no saddle point that joins these reactants and products. That doesn't show that there is none."}, "species": [{"species": "InMe2Cl", "name": "chlorodimethylindium", "formula": "C2H6ClIn", "spin": "singlet", "starts_relaxed": {"by the learned potential": 16, "by DFT, until clearly higher": 1}, "in_PBE0-D3(BJ)": {"bonds_to_the_centre": [{"ligand": "Me", "count": 2, "distances_Å": {"In–C": 2.135}, "bond_order": 0.86, "relaxed_force_constant_N_per_m": 200, "ligand's_intrinsic_charge_e": -0.28}, {"ligand": "Cl", "count": 1, "distances_Å": {"In–Cl": 2.374}, "bond_order": 0.84, "relaxed_force_constant_N_per_m": 171, "ligand's_intrinsic_charge_e": -0.45}], "angles_degrees": {"C–In–C": [140], "C–In–Cl": [110]}, "centre's_charge_e": {"intrinsic": 1.01, "Bader": 1.32}, "dipole_moment_D": 3.81, "highest_filled_level_eV": -7.59, "orbital_gap_eV": 6.36, "zero_point_energy_kJ_per_mol": 189.0, "entropy_at_298_K_J_per_mol_K": 370, "strongest_harmonic_infrared_bands_[cm⁻¹,km/mol]": [[331, 58], [542, 35], [733, 39], [755, 73], [3064, 14]], "atoms_Å": "In 0.000 0.000 0.000; C -0.372 -1.529 1.442; H -1.445 -1.584 1.624; H 0.118 -1.252 2.375; H -0.007 -2.501 1.113; C 0.916 0.268 -1.910; H 0.179 0.696 -2.589; H 1.737 0.978 -1.806; H 1.292 -0.667 -2.320; Cl -0.890 2.062 0.768"}}, {"species": "H2O", "name": "water", "formula": "H2O", "smiles": "O", "spin": "singlet"}, {"species": "InMe2(OH)", "name": "hydroxodimethylindium", "formula": "C2H7InO", "spin": "singlet", "starts_relaxed": {"by the learned potential": 24, "by DFT, until clearly higher": 1}, "in_PBE0-D3(BJ)": {"bonds_to_the_centre": [{"ligand": "Me", "count": 1, "distances_Å": {"In–C": 2.148}, "bond_order": 0.84, "relaxed_force_constant_N_per_m": 192, "ligand's_intrinsic_charge_e": -0.31}, {"ligand": "Me", "count": 1, "distances_Å": {"In–C": 2.138}, "bond_order": 0.86, "relaxed_force_constant_N_per_m": 200, "ligand's_intrinsic_charge_e": -0.3}, {"ligand": "OH", "count": 1, "distances_Å": {"In–O": 2.01}, "bond_order": 0.78, "relaxed_force_constant_N_per_m": 268, "ligand's_intrinsic_charge_e": -0.52}], "angles_degrees": {"C–In–C": [138], "C–In–O": [109, 114]}, "centre's_charge_e": {"intrinsic": 1.13, "Bader": 1.39}, "dipole_moment_D": 2.46, "highest_filled_level_eV": -7.47, "orbital_gap_eV": 6.7, "zero_point_energy_kJ_per_mol": 220.1, "entropy_at_298_K_J_per_mol_K": 373, "strongest_harmonic_infrared_bands_[cm⁻¹,km/mol]": [[355, 80], [568, 105], [722, 42], [744, 40], [769, 87]], "atoms_Å": "In 0.000 0.000 0.000; C 0.606 -0.623 -1.964; H -0.047 -1.399 -2.360; H 1.626 -1.007 -1.922; H 0.592 0.234 -2.638; C -1.430 -0.590 1.475; H -1.963 0.295 1.820; H -2.142 -1.318 1.090; H -0.903 -1.023 2.327; O 1.038 1.571 0.703; H 1.707 1.903 0.105"}}, {"species": "HCl", "name": "hydrogen chloride", "formula": "HCl", "smiles": "Cl", "spin": "singlet"}], "run_times": ["search over shapes, conformers and spins, with the learned potential OrbMol-v2, 4 runs (2 to 11 atoms): 9 to 46 s each on 4 vCPUs (AMD EPYC).", "PBE0-D3(BJ) relaxations and vibrations, in the DFT code, 4 runs (2 to 11 atoms): 4 to 98 s each on 4 vCPUs (AMD EPYC).", "single points in four functionals, with PBE0's charges and bond orders, in the DFT code, 4 runs (2 to 11 atoms): 8 to 98 s each on 4 vCPUs (AMD EPYC).", "PBE0 single points without and with spin–orbit coupling, in the DFT code, 4 runs (2 to 11 atoms): 3 to 10 s each on 4 vCPUs (AMD EPYC).", "CCSD(T) in a triple-zeta basis, and MP2 in a quadruple-zeta one, in the DFT code, 2 runs (10 to 11 atoms): 15 to 30 s each on 16 vCPUs (AMD EPYC).", "CCSD(T) in a triple-zeta basis, and MP2 in a quadruple-zeta one, in the DFT code, 2 runs (2 to 3 atoms): 3 s each on 4 vCPUs (AMD EPYC).", "search for the saddle point, with the learned potential OrbMol-v2 (13 atoms): 315 s on 4 vCPUs (AMD EPYC)."]}